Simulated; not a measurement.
{"formula": "YSbS3", "space_group": "P2_1/m", "property": "point defect", "of": {"defect": "Mn on Sb's site"}, "method": {"name": "HSE06 supercell at one k-point, with the atoms held where r²SCAN+rVV10 left them after a search in PBEsol, and corrected for its size", "program": "VASP 6.6.1, with our DFT code for the band gap and the permittivities, our DFT code for the step to the valence-band top, and pydefect 0.10.1 for the correction", "known_error": "Twelve levels of V to Ni in five semiconductors, none an oxide or halide, lay 0.2 eV too near the valence band on average and up to 0.75. Any check of this hybrid's levels against measurement, here or in the notes, used r²SCAN's step from the supercell's highest filled level to the valence-band top. None was repeated with the hybrid's own step, which is used here. That step is calculated in our DFT code, and is taken to be the same in VASP."}, "notes": ["Charges from +4 to −4 were calculated, in a supercell of 50 atoms whose images lie 11.0 Å apart. There, at one mean-value k-point, away from Γ, VASP relaxed 60 defect structures with PBEsol, and then, with r²SCAN+rVV10, the best at each charge that the defect held. A relaxation stops, often at its first step in the second functional, once it is predicted to gain under 4 meV more in the first or 8 meV in the second, and that gain is counted. One that runs out of steps may have up to 50 meV left. The size correction (after Kumagai and Oba) uses a static permittivity of 14 to 41 by axis.", "Where Mn has a partly filled d or f shell, its levels are less sure, since its structures and spins come from semilocal functionals, and a hybrid too can misplace such a shell.", "Only the nearest neighbours are listed, so longer bonds may be left out.", "The remaining notes are on the crystal's structure and ground state.", "Without spin–orbit coupling, a narrow gap in r²SCAN+rVV10 of a compound of Sb, Te, Hg or Tl can be too wide as well as too narrow."], "caution": "Some of these results are doubtful; see the notes after them.", "values": {"host_band_gap_eV": 1.38, "stable_charges": [0, -1], "further_charges_may_be_stable": true, "transition_levels": [{"charges": "0/-1", "above_valence_band_eV": null, "below_conduction_band_eV": null}]}, "structure": {"cell": {"a": 7.529, "b": 3.992, "c": 7.664, "beta": 94.54}, "sites": [["Y", "2e", 0.0853, 0.25, 0.241], ["Sb", "2e", 0.4096, 0.25, 0.8234], ["S", "2e", 0.1298, 0.25, 0.6258], ["S", "2e", 0.462, 0.25, 0.3345], ["S", "2e", 0.8115, 0.25, 0.9727]], "relaxed_in": "r²SCAN+rVV10", "starting_structure": "a calculated one from the Alexandria database"}, "ground_state": {"method": "r²SCAN+rVV10", "program": "our DFT code", "energy_above_hull_meV_per_atom": 32, "magnetic_order": "none"}, "notes_on_the_results": {"notes": ["VASP then ran HSE06 on seven of the defect's structures and on the perfect cell, with the atoms held. Those are the states that were stable in r²SCAN or might become so, with any other spin that lay lowest in PBEsol but that neither of the two could hold, and the hybrid hasn't tested any other charge. The valence-band top is the perfect cell's highest level, moved by HSE06's own step from its k-point to the true top, and the gap of 1.4 eV is HSE06's by our DFT code. These values leave out spin–orbit coupling, which narrows the ground state's gap by 0.02 eV. The step from the perfect cell's highest filled level to the valence-band top is 0.37 eV, by two HSE06 runs in our DFT code on r²SCAN+rVV10's structures: the perfect supercell at its one k-point, and the crystal's own cell on a k-mesh. Having only one k-point shifts that level, usually downwards through the exact exchange, and counting the step from it cancels that error.", "As the Fermi level rises through the gap, the defect's charge goes from 0 to −1. (0/−1) isn't settled: at a charge of 0, a further hole may well be held like the one before it, but this method can't show by how much. It isn't known whether the defect can turn positive.", "Counting from the valence-band top, the study from r²SCAN+rVV10's energies, in the same gap, has (0/−1) not settled.", "At a charge of −1, with five unpaired electrons and 97% of the atoms' spin on one Mn, it has 5 S at 2.36 to 2.84 Å, where Sb had 3 S at 2.49 to 2.56 Å, and lies 0.3 Å off the site.", "In HSE06 some of the charge is in a band at a charge of +3, +2, +1 and −2, so those are left out.", "These further numbers aren't settled. By HSE06's own states, at +3, +2, +1, 0, −1, −2 and −3, (0/−1) lies 0.46 eV inside the valence band.", "The remaining notes are on the crystal's structure and ground state.", "The crystal's relaxation moved far from the starting structure.", "The crystal's strongest bonds, judged by their lengths, formed layers before its relaxation, and now form a three-dimensional network."]}, "run_times": {"this_property": ["Our DFT code, r²SCAN single point, 2 runs (10 atoms): 9 s (40 k-points) and 15 s (168 k-points) on 4 vCPUs (AMD EPYC).", "Our DFT code, r²SCAN single point with band energies (10 atoms, 40 k-points, bands at 93 k-points): 6 s on 16 vCPUs (AMD EPYC).", "Our DFT code, r²SCAN single point with band energies (10 atoms, 40 k-points, bands at 11 k-points): 7 s on 4 vCPUs (AMD EPYC).", "Our DFT code, HSE06 single point with band energies (10 atoms, 72 k-points, bands at 1 k-point): 77 s on 16 vCPUs (Intel Xeon).", "Our DFT code, r²SCAN single point with band energies (10 atoms, 96 k-points, bands at 4 k-points): 10 s on 4 vCPUs (Intel Xeon).", "Our DFT code, r²SCAN DFPT Γ-point phonons, permittivity and Born charges with their ground state (10 atoms, 90 k-points, further k-points of its own for the field's response): 66 s on 16 vCPUs (Intel Xeon).", "pydefect, finite-size charge corrections, 67 runs: 1 to 4 s each on 4 vCPUs, summing to 2.5 min.", "Our DFT code, HSE06 single point of the perfect supercell for the step to the valence-band top (50 atoms, 1 k-point): 14 s on 16 vCPUs (Intel Xeon).", "Our DFT code, HSE06 single point with band edges for the step to the valence-band top (10 atoms, 112 k-points): 18 s on 16 vCPUs (Intel Xeon).", "Its runs, timed or not, include those on the perfect crystal, and the semilocal search for the defect's structures."]}}